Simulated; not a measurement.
{"formula": "Cd3BeTe4", "space_group": "I-42m", "property": "second-order optical susceptibility", "method": {"name": "r²SCAN perturbation theory to third order, for the electrons at low frequency with the ions held, on the structure from r²SCAN+rVV10", "program": "The DFT code, with our own scripts for the figures over directions", "known_error": "In our tests on 17 crystals with gaps over 1.5 eV in r²SCAN, a main entry was typically 15% from the one measured with infrared light and at worst 3 times it, in NaNO₂, and small entries were far rougher."}, "notes": ["The response has local fields but no excitons, and keeps r²SCAN's own gap, which is about 1.7 eV on its k-mesh, though a mesh can miss the band edges.", "d is half of χ⁽²⁾, in Voigt's notation with x, y and z along a, b and c. Symmetry, and Kleinman's at low frequency, gives the entries that aren't listed, and all change sign in the inverted crystal.", "A powder's d is Kurtz and Perry's root mean square over orientations, which ignores phase matching. The largest d is a size, without its sign.", "A direction in square brackets is a lattice vector's.", "The values leave out spin–orbit coupling.", "The remaining notes are on the crystal's structure and ground state.", "The gap in r²SCAN+rVV10 is typically 20 to 30% too narrow, by our tests.", "With spin–orbit coupling a gap in r²SCAN+rVV10 is usually too narrow, so it needn't be nearer the real one than the gap without."], "structure": {"cell": {"a": 6.305, "c": 12.496}, "sites": [["Cd", "2a", 0, 0, 0], ["Cd", "4d", 0, 0.5, 0.25], ["Be", "2b", 0, 0, 0.5], ["Te", "8i", 0.2248, 0.2248, 0.3857]], "relaxed_in": "r²SCAN+rVV10", "starting_structure": "a calculated one from the Alexandria database"}, "values": {"powder_d_pm_per_V": 38.5, "largest_d_with_pump_and_harmonic_polarised_alike_pm_per_V": 52.6, "light_polarised_for_that_d": "along [221]", "d_pm_per_V": {"d14": -45.6}, "refractive_indices_for_light_polarised": {"across c": 2.738, "along c": 2.708}, "miller_ratio_pm_per_V": 0.144}, "ground_state": {"method": "r²SCAN+rVV10", "program": "dft", "energy_above_hull_meV_per_atom": 15, "magnetic_order": "none"}, "notes_on_the_results": {"notes": ["Miller's ratio is the powder's d over the cube of the mean linear susceptibility. The run bounds its own numerical error at 0.03 pm/V in an entry of d."]}, "run_times": {"this_property": ["r²SCAN DFPT Raman tensors and χ⁽²⁾ with their ground state (8 atoms, 4×4×4 k-mesh, 7×7×7 k-mesh for the density and further k-points of its own for the field's response): 5.0 min on 16 vCPUs (AMD EPYC)."]}}